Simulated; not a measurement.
{"formula": "Ag3CrO6", "space_group": "Cmc2_1", "property": "relaxed structure and formation energy", "method": {"name": "r²SCAN", "program": "dft", "known_error": "On oxides and halides in our tests, it missed measured formation enthalpies by 0.07 eV per atom and volumes by 1% on average. Its competing phases and elements may have used any of our builds. Put on one zero, their energies agreed within 0.13 meV per atom in nine of ten, but about one magnetic run in fifty ended in another state."}, "notes": ["The hull is built from a list of measured and predicted phases of these elements, in the same method. Most of those were relaxed by a learned potential and then loosely by DFT, which in a few left the potential's cell as it was.", "In our tests the cohesive energies of 22 transition metals missed by 0.4 eV per atom on average, and a compound carries its elements' errors in proportion.", "A label such as Ag1 counts that element's sites, in the structure's order.", "The formation energy is relative to fcc Ag, antiferromagnetic bcc Cr and O₂ molecules.", "Our list of phases has no other structure of this formula, so none was compared.", "Without a U, r²SCAN can turn an insulating oxide or halide with moments into a metal.", "r²SCAN can give a metal moments that are too large, or that the real one lacks, and can choose the wrong order."], "caution": "Some of these results are doubtful; see the notes after them.", "structure": {"cell": {"a": 8.922, "b": 10.504, "c": 5.876}, "sites": [["Ag", "4a", 0, 0.0161, 0], ["Ag", "8b", 0.1913, 0.3707, 0.1017], ["Cr", "4a", 0, 0.3328, 0.639], ["O", "4a", 0, 0.2785, 0.9087], ["O", "4a", 0, 0.491, 0.6435], ["O", "8b", 0.1504, 0.2821, 0.5054], ["O", "8b", 0.1522, 0.0033, 0.2503]], "relaxed_in": "r²SCAN", "before_relaxation": {"source": "a calculated one from the Alexandria database", "space_group": "Cmc2_1", "cell": {"a": 8.971, "b": 11.166, "c": 5.74}, "sites": [["Ag", "4a", 0, 0.0282, 0], ["Ag", "8b", 0.2054, 0.3754, 0.0194], ["Cr", "4a", 0, 0.336, 0.5195], ["O", "4a", 0, 0.2844, 0.7947], ["O", "4a", 0, 0.4848, 0.5265], ["O", "8b", 0.1526, 0.2873, 0.3758], ["O", "8b", 0.1612, 0.0087, 0.2529]]}}, "values": {"formation_energy_eV_per_atom": -0.78, "energy_above_hull_meV_per_atom": 74, "cohesive_energy_eV_per_atom": 3.69, "band_gap_eV": 0.0, "states_at_fermi_level_per_eV_per_atom": 0.24, "unenhanced_sommerfeld_coefficient_mJ_per_K2_per_mol_of_atoms": 0.56, "density_g_per_cm3": 5.69, "volume_Å3_per_atom": 13.77, "magnetic_order": "ferromagnetic", "kind_of_order_is_decided_in_this_method": true, "net_moment_μB_per_formula_unit": 1.0, "dimensions_of_bonding": 3, "is_polar": true, "nearest_neighbours_Å": {"Cr–O": 1.64, "Ag–O": 2.01}, "neighbours": {"Ag1": "5 O (4 at 2.01 and 1 at 2.81 Å) [AgO₄ square, angles 85 to 94°]", "Ag2": "6 O (4 at 2.16 to 2.27 and 2 at 2.57 to 2.82 Å)", "Cr": "4 O (2 at 1.64, 1 at 1.66 and 1 at 1.68 Å) [CrO₄ tetrahedron]", "O1": "1 Cr at 1.68 Å and 3 Ag (2 at 2.27 and 1 at 2.81 Å)", "O2": "1 Cr at 1.66 Å and 2 Ag at 2.25 Å", "O3": "1 Cr at 1.64 Å and 2 Ag at 2.21 and 2.57 Å", "O4": "4 Ag (2 at 2.01, 1 at 2.16 and 1 at 2.82 Å)"}, "shortest_distances_of_other_pairs_Å": {"Ag–Ag": 2.96, "Ag–Cr": 3.23}, "lowest_mixture_of_other_formulas": [{"formula": "Ag2CrO4", "space_group": "Fd-3m", "share_of_atoms": 0.7, "formation_energy_eV_per_atom": -1.172, "structure_is_by_analogy": true}, {"formula": "AgO", "space_group": "P2_1/c", "share_of_atoms": 0.2, "formation_energy_eV_per_atom": -0.156, "structure_is_from": "the Materials Project"}, {"formula": "O2", "space_group": "C2/m", "share_of_atoms": 0.1, "formation_energy_eV_per_atom": -0.028, "structure_is_from": "the Materials Project"}], "energy_above_that_mixture_meV_per_atom": 74}, "notes_on_the_results": {"notes": ["DFT reaches this structure both by itself and after a learned potential has taken the relaxation's first steps. No distortion of lower symmetry was looked for, except any that an order of spins or orbitals brings, so the crystal may be unstable against one.", "The states at the Fermi level are averaged over about 0.1 eV. Its bands overlap so little that this average may be what gives it most of them, so they and the Sommerfeld coefficient are only rough.", "The crystal's relaxation moved far from the starting structure.", "Through its 5 O, Ag1 shares edges with 4 Ag, and corners with 6 Ag (Ag–O–Ag 109 to 147°) and 1 Cr. Through its 6 O, Ag2 shares edges with 2 Ag, and corners with 7 Ag (Ag–O–Ag 106 to 147°) and 4 Cr. Through its 4 O, Cr shares corners with 9 Ag.", "The Ag₂CrO₄ in the mixture lies 2 meV per atom below a measured form, which is in space group Pnma (COD 1509782).", "It has no gap, as the valence and conduction bands overlap, by at least 0.08 eV."]}, "run_times": {"relaxation_and_ground_state": ["The learned potential PET-OMat, first guess at the structure, which DFT may not use (20 atoms): 11 s on 4 vCPUs (AMD EPYC).", "r²SCAN single point, 3 runs (20 atoms): from 25 s (96 k-points, light settings) to 39 s (36 k-points, spin-polarised) on 4 vCPUs (AMD EPYC), summing to 94 s.", "r²SCAN single point, 21 runs (spin-polarised): from 12 s (20 atoms, 108 k-points, light settings) to 71 s (40 atoms, 168 k-points) on 16 vCPUs (AMD EPYC), summing to 7.7 min.", "r²SCAN relaxation, 4 runs: from 8 s (20 atoms, 54 k-points, 2 steps) to 2.1 min (40 atoms, 80 k-points, spin-polarised, 6 steps) on 16 vCPUs (AMD EPYC), summing to 3.6 min.", "r²SCAN single point with band energies, 4 runs (20 atoms, 336 k-points, spin-polarised): from 36 s (bands at 15 k-points) to 80 s (bands at 154 k-points) on 16 vCPUs (AMD EPYC), summing to 3.2 min.", "Together these used 4.0 vCPU-hours."]}}